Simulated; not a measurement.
{"formula": "Ba3Te2", "space_group": "R-3m", "property": "one free layer's structure and bands, and the energy to peel it off the crystal", "method": {"name": "r²SCAN+rVV10, with HSE06 for the gap that is marked so", "program": "dft", "known_error": "Layers with moments or a Hubbard U are all but untested against measurement, and in our tests of r²SCAN+rVV10 on others its exfoliation energies lay within the wide scatter of measurements for three crystals and 35% under the one measurement for a fourth, the gaps of 11 monolayers were on average a fifth narrower than tunnelling spectra give on a substrate (which itself narrows them), and the ionisation energies of three dichalcogenides were within 0.15 eV of the usual values on a substrate, so that with the narrow gaps their affinities came out 0.4 to 0.6 eV too large, while wide-gap BN's ionisation energy was 1.5 eV too small. Those tests were all without HSE06."}, "notes": ["The layer's other figures leave out spin–orbit coupling.", "The layer was relaxed with about 14 Å of vacuum between its images, keeping its symmetry, and wasn't tested for distortions or unstable vibrations. Its cell is converged to about 0.3% by its stress, with any steps made between relaxations in fixed cells.", "The space group and the ground state are the bulk crystal's, as are the sizes of the errors in the later notes, though their warnings about the method hold for the layer too.", "The remaining notes are on the crystal's structure and ground state.", "r²SCAN+rVV10 can give a metal moments that are too large, or that the real one lacks, and can choose the wrong order."], "caution": "Some of these results are doubtful; see the notes after them.", "values": {"exfoliation_energy_meV_per_Å2": 43.5, "exfoliation_energy_meV_per_atom": 180, "layer_band_gap_eV": 0.07, "layer_gap_is_direct": false, "layer_least_direct_gap_eV": 0.4, "layer_valence_top_at": "K", "layer_conduction_bottom_at": "a point 0.8 of the way from Γ to M", "layer_band_gap_hse06_eV": 0.0, "layer_band_gap_with_spin_orbit_eV": 0.0, "layer_ionisation_energy_eV": 2.67, "layer_electron_affinity_eV": 2.59, "layer_magnetic_order": "antiferromagnetic", "layer_thickness_between_outermost_nuclei_Å": 8.14, "layer_strain_when_freed_percent": -0.8, "layer_spacing_in_the_crystal_Å": 12.18, "shortest_contact_between_layers_Å": 4.89}, "structure": {"free_layer": {"layer_group_in_its_standard_setting": "p-3m1", "cell": {"a": 4.851, "b": 4.851, "gamma": 120.0}, "columns": ["element", "x", "y", "height_Å", "moment_within_its_sphere_μB"], "atoms": [["Ba", 0.3333, 0.6667, -4.072, 0.13], ["Ba", 0.0, 0.0, 0.0, 0.0], ["Ba", 0.6667, 0.3333, 4.072, -0.13], ["Te", 0.6667, 0.3333, -2.076, 0.02], ["Te", 0.3333, 0.6667, 2.076, -0.02]], "relaxed_in": "r²SCAN+rVV10"}, "bulk_crystal": {"cell": {"a": 4.891, "c": 36.532}, "sites": [["Ba", "3a", 0, 0, 0], ["Ba", "6c", 0, 0, 0.2213], ["Te", "6c", 0, 0, 0.3897]], "relaxed_in": "r²SCAN+rVV10", "starting_structure": "a calculated one from the Alexandria database"}}, "ground_state": {"method": "r²SCAN+rVV10", "program": "dft", "energy_above_hull_meV_per_atom": 60, "magnetic_order": "ferrimagnetic", "kind_of_order_is_decided_in_this_method": false}, "notes_on_the_results": {"notes": ["Those differ slightly, which adds to the error of any difference between the runs, and can by itself fail a check.", "Where the edges lie is less sure than the gap, since other valleys may come close.", "In HSE06, by the DFT code, at the same positions and without spin–orbit coupling, the layer's gap is zero. The crystal's gap in HSE06 is zero.", "In the DFT code's r²SCAN+rVV10, the layer's gap is none, or under 0.05 eV, with spin–orbit coupling and 0.07 eV without. The run with the coupling was started with the spins along the layer's normal. The coupling may have inverted the bands, which wasn't tested.", "The free layer keeps the order of spins that it has within the crystal, though the crystal as a whole is ferrimagnetic, and no other was tried.", "r²SCAN can give a metal moments that the real one lacks, so the layer's may be false, and so may the gap that it has with them.", "The shortest contact between the crystal's layers is Ba–Ba, which may be partly a chemical bond, unlike those in the van der Waals crystals of our tests.", "The remaining notes are on the crystal's structure and ground state.", "The magnetic order is undecided, since the states that were compared may fill their orbitals differently."]}, "run_times": {"this_property": ["r²SCAN+rVV10 single point, 5 runs (5 atoms, 864 k-points, spin-polarised): 36 s to 4.4 min each on 16 vCPUs (AMD EPYC), summing to 7.4 min.", "r²SCAN+rVV10 single point, 2 runs (5 atoms, 144 k-points, spin-polarised, cell with vacuum): 2.4 to 2.5 min each on 4 vCPUs (AMD EPYC).", "r²SCAN+rVV10 relaxation in a fixed cell, 3 runs (5 atoms, 144 k-points, spin-polarised, cell with vacuum, 4 steps): 89 s to 1.7 min each on 16 vCPUs (AMD EPYC), summing to 4.8 min.", "r²SCAN+rVV10 single point with band energies, 2 runs (5 atoms, 144 k-points, spin-polarised, cell with vacuum): 53 s (bands at 34 k-points) and 58 s (bands at 79 k-points) on 16 vCPUs (AMD EPYC).", "HSE06 single point with band energies, 2 runs (5 atoms, spin-polarised): 70 s (25 k-points, bands at 4 k-points, cell with vacuum) and 1.7 min (100 k-points, bands at 2 k-points) on 16 vCPUs (AMD EPYC).", "r²SCAN+rVV10 single point with band energies, 2 runs (5 atoms, 144 k-points, spin-polarised, cell with vacuum): 18 s (bands at 34 k-points) and 21 s (bands at 79 k-points) on 16 vCPUs (AMD EPYC).", "r²SCAN+rVV10 single point with band energies (5 atoms, 98 k-points, bands at 13 k-points, spin-polarised, cell with vacuum): 31 s on 4 vCPUs (AMD EPYC).", "r²SCAN+rVV10+SOC single point with band energies, 2 runs (5 atoms, 98 k-points, cell with vacuum): 23 s (with a search for the band edges over many further k-points) and 26 s (bands at 13 k-points) on 16 vCPUs (AMD EPYC).", "Together these used 5.3 vCPU-hours."]}}